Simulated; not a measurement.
{"formula": "V2O5", "space_group": "Pmmn", "property": "point defect", "of": {"defect": "N on O's site", "site": ["O", "4e", 0.25, 0.5687, 0.9962]}, "method": {"name": "HSE06 supercell at one k-point, with the atoms held where r²SCAN+rVV10 left them after a search in PBEsol, and corrected for its size", "program": "VASP 6.6.1, with our DFT code for the band gap and the permittivities, and pydefect 0.10.1 for the correction", "known_error": "Only two deep acceptors' levels were checked, which were 0.06 and 0.13 eV deeper than measured."}, "notes": ["Charges from +3 to −1 were calculated, in a supercell of 112 atoms whose images lie 11.0 Å apart. There, at one mean-value k-point, away from Γ, VASP relaxed 15 defect structures with PBEsol, and then, with r²SCAN+rVV10, the best at each charge that the defect held. A relaxation stops, often at its first step in the second functional, once it is predicted to gain under 4 meV more in the first or 8 meV in the second, and that gain is counted. One that runs out of steps may have up to 50 meV left. The size correction (after Kumagai and Oba) uses a static permittivity of 5 to 27 by axis. Of three sites it is on the one that is lowest at a charge of −1, by 0.22 and 0.40 eV in PBEsol. Its other charges were started only there, and on another site its levels may differ.", "In such a compound of V, HSE06's gap may be too wide as well as too narrow, and the levels' depths err with it.", "The remaining notes are on the crystal's structure and ground state.", "A real form can lie above another if it is made at high pressure or temperature. DFT can also misrank two forms, as r²SCAN puts rutile above anatase, and hcp Co above bcc.", "In our tests on thirteen oxides of pentavalent V, the gap in r²SCAN was from 13% narrower than the measured one to 30% wider, and more often wider."], "caution": "Some of these results are doubtful; see the notes after them.", "structure": {"origin_choice": 2, "cell": {"a": 3.535, "b": 11.564, "c": 4.222}, "sites": [["V", "4e", 0.25, 0.1018, 0.1118], ["O", "2a", 0.25, 0.25, 1.0064], ["O", "4e", 0.25, 0.1032, 0.4852], ["O", "4e", 0.25, 0.5687, 0.9962]], "relaxed_in": "r²SCAN+rVV10", "starting_structure": "a measured one from the Crystallography Open Database"}, "values": {"host_band_gap_eV": 3.26, "stable_charges": null, "transition_levels": [{"charges": "+3/+2", "above_valence_band_eV": 1.84, "below_conduction_band_eV": 1.42}, {"charges": "+2/-1", "above_valence_band_eV": null, "below_conduction_band_eV": null}]}, "ground_state": {"method": "r²SCAN+rVV10", "program": "our DFT code", "energy_above_hull_meV_per_atom": 13, "magnetic_order": "none"}, "notes_on_the_results": {"notes": ["VASP then ran HSE06 on five of the defect's structures and on the perfect cell, with the atoms held. Those are the states that were stable in r²SCAN or might become so, and the hybrid hasn't tested any other charge. The valence-band top is the perfect cell's highest level, moved by r²SCAN's step from its k-point to the true top, and the gap of 3.3 eV is HSE06's by our DFT code.", "As the Fermi level rises through the gap, the defect's charge seems to go from +3 to +2, then −1. (+3/+2) lies 1.84 eV above the valence-band top and 1.42 eV below the conduction-band bottom. (+2/−1) isn't settled: at a charge of +1, a further electron may well be held like the one before it, but this method can't show by how much. Whatever that state's energy, the charges +2 and 0 cross 2.30 eV above the valence-band top and 0.96 eV below the conduction-band bottom. The charge of −1 may not be stable at all, since the state at a charge of +1 may lie lower.", "Counting from the valence-band top, the study from r²SCAN+rVV10's energies, in the same gap, has (+3/+2) at 1.75 eV; (+2/−1) unsettled at 2.09 eV. Not all of that study's levels are settled.", "At a charge of −1, it has 3 V at 1.83 to 1.97 Å, where O had 3 V at 1.87 to 2.03 Å. At a charge of +2, with one unpaired electron and 72% of the atoms' spin on one O and one N, it has 1 O at 1.27 Å and 2 V at 1.95 to 2.00 Å, where O had 3 V at 1.87 to 2.03 Å (of which 1 V is now 2.61 Å away), and lies 0.6 Å off the site, and one O atom has moved 1.0 Å towards the defect's site. At a charge of +3, it has 1 O at 1.19 Å and 1 V at 2.05 Å, where O had 3 V at 1.87 to 2.03 Å (of which 2 V are now 2.18 to 2.96 Å away), and lies 0.9 Å off the site, and one V atom has moved 1.1 Å off its site.", "At a charge of +3, HSE06 leaves a force of 1.8 eV/Å, net of any in the perfect cell, on an atom, so that state might gain up to some tenths of an eV by relaxing.", "These further numbers aren't settled. By HSE06's own states, at +3, +2, +1, 0 and −1, (+2/−1) lies 1.08 eV below the conduction-band bottom, and (+2/+1) lies 0.29 eV inside the conduction band.", "No charge more positive than +3 was calculated, though it may reach one, so a level may be missing. Only the nearest neighbours are listed, so longer bonds may be left out.", "The remaining notes are on the crystal's structure and ground state.", "The crystal lies 13 meV per atom above another structure of this formula, one from our own calculations in space group P4/n."]}, "run_times": {"this_property": ["Our DFT code, r²SCAN single point, 2 runs (14 atoms): 7 s (48 k-points) and 10 s (224 k-points) on 4 vCPUs.", "Our DFT code, r²SCAN single point with band energies (14 atoms, 48 k-points, bands at 97 k-points): 6 s on 16 vCPUs (AMD EPYC).", "Our DFT code, r²SCAN single point with band energies, 3 runs (14 atoms): from 6 s (48 k-points, bands at 8 k-points) to 9 s (48 k-points, bands at 31 k-points) on 4 vCPUs (Intel Xeon), summing to 23 s.", "Our DFT code, HSE06 single point with band energies (14 atoms, 64 k-points, bands at 3 k-points): 33 s on 16 vCPUs (AMD EPYC).", "Our DFT code, r²SCAN DFPT Γ-point phonons, permittivity and Born charges with their ground state (14 atoms, 100 k-points, further k-points of its own for the field's response): 23 s on 16 vCPUs (AMD EPYC).", "pydefect, finite-size charge corrections, 20 runs: 2 to 5 s each on 4 vCPUs (AMD EPYC), summing to 68 s.", "Its runs, timed or not, include those on the perfect crystal, and the semilocal search for the defect's structures."]}}